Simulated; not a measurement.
{"fragment": "CCHCHCHC", "formula": "C5H3", "covered_by": "N*, 4 in the cell, or 3.9 a nm²", "face": "Ir(111)", "about": "Part of a network of reactions for the thermal atomic layer deposition of Ir on itself. The slab was cut from the crystal at rev-vdW-DF2's lattice (a = 3.859 Å), and is 11.1 Å thick, with its lowest 67% of atoms held. In rev-vdW-DF2's tests of this slab with Cl, CO and an adatom, a finer k-mesh than the energies' moved an energy of adsorption by up to 0.02 eV (1.0%), a wider cell (where the site was the same) by 0.05 eV (2.3%), and more held layers by 0.06 eV (2.9%), where the percentages are of those energies' mean size.", "method": "Plane-wave PAW DFT in our DFT code. rev-vdW-DF2 made the structures and vibrations, from starts that learned potentials proposed, and r²SCAN+rVV10, optB88-vdW and RPBE are single points on those structures. optB88-vdW is close kin to rev-vdW-DF2, so their agreement shows little. RPBE has no dispersion, so it binds large fragments too weakly, to the slab and to each other. A star marks what is adsorbed. Energies are electronic, with no zero-point energy unless they say so. PET-MAD ran with D3 dispersion. The slab is Ir96, with its lowest 64 atoms held, in a cell of 1.03 nm² by 27.5 Å, with a dipole correction. Its k-mesh is 2×2 shifted for structures and 3×3 shifted for energies, which are extrapolated from a Gaussian smearing of 0.2 eV. Each energy had a search for lower electronic states. rev-vdW-DF2's also tested for a magnet, and the other methods have spin only where it found one. In a bond or a structure the slab's atoms are marked (s) and the layer's (l), and z is from the slab's highest atom under the layer alone. Atoms count as bonded within 1.22 times the sum of their covalent radii plus 0.1 Å, and hollows of different stacking aren't told apart. Wavenumbers are with the slab held still, so by the reduced mass the stretch of a bond to one of its atoms is too low, by up to about half where that atom is much the lighter. The layer is held still too, so the stretch of a heavy atom's bond to one of its light atoms can be several times too low. The layer's copies are spectators, and whatever the equation names is added to them. Every structure has that same count, which stay whole on the slab but are arranged anew, and its energy is taken against the layer alone, as its own search arranged it, which needn't be the lowest way. What is added can squeeze the spectators into the rest of a small cell, which can cost more than on a wide face at this coverage. Only a metal atom that is added, bare or in a complex, may bond to spectators, and not if one of its ligands is their like. Any other bond to one counts as another species, and so as another step. Whether such a layer would form, or last at a process's temperature, isn't tested here.", "the_layer_alone_in_rev-vdW-DF2": {"copies_by_their_bonds": {"N to 3 Ir": 4}}, "known_errors": ["Against 9 binding energies of H, O and small molecules on Ru, Rh and Ir, derived from measurements, the mean absolute error was 0.33 eV (29% of the mean size) in rev-vdW-DF2, 0.49 (43%) in r²SCAN+rVV10, 0.33 (29%) in optB88-vdW and 0.29 (25%) in RPBE. In rev-vdW-DF2, all of them were too strong. RPBE's error is mostly that of NH₃ and two alkanes, which it binds too weakly or not at all. In rev-vdW-DF2, 7 differences between them of over 0.2 eV (0.61 on average) were 25% off, and 100% had the right sign. So rev-vdW-DF2 missed our pass mark (0.2 eV and 25%, with differences under 50% off and 85% right in sign). Trends between faces are barely tested. No measured case had a halogen, a precursor or a large ligand, or was on Mo or a compound.", "That check is of clean faces. Among spectators only two values were checked, water's binding among O on Ru and CO's barrier to burning among O on Rh (with 0.44 of a layer, against the measured 0.5), and the mean absolute error was 0.18 eV (20% of the mean size) in rev-vdW-DF2, 0.33 (37%) in r²SCAN+rVV10, 0.18 (21%) in optB88-vdW and 0.27 (30%) in RPBE. These are too few for a pass.", "A lower arrangement may exist. A fragment that is no step's reactant has seldom had such a start.", "Of 161 random states and tops on covered faces, a search twice as long from another seed found one lower by over 0.1 eV for 29 (18%), by 1.12 eV at most, and only a higher one for 25. It found one for 1 of the 2 that had none.", "In 14 random cases with no spin in the narrower cells, VASP's r²SCAN+rVV10 gave the saddles' heights over their two ends within 0.008 eV of this program's on average (1.0% of their mean size), and 0.04 eV at worst."], "search": "The learned potential PET-MAD relaxed 72 starts, and then 32 changes to the lowest. Some were set aside, as it bonded to a spectator (10 starts); it broke up (1 start). Another learned potential relaxed the lowest again. DFT relaxed 3 of the proposed structures.", "reaction": "5 CH4(g) → CCHCHCHC* + 8.5 H2(g)", "its_energy_eV": {"covered": {"rev-vdW-DF2": 5.18, "r²SCAN+rVV10": 5.73, "optB88-vdW": 5.27, "RPBE": 6.8, "range": "1.62 eV, 28% of their mean size (0.55 eV without RPBE)", "signs": "agree"}, "clean": {"rev-vdW-DF2": 4.33, "r²SCAN+rVV10": 4.77, "optB88-vdW": 4.48, "RPBE": 6.04}}, "rise_from_the_clean_face_eV": {"rev-vdW-DF2": 0.85, "r²SCAN+rVV10": 0.96, "optB88-vdW": 0.79, "RPBE": 0.76, "range": "0.20 eV, 24% of their mean size (0.17 eV without RPBE)", "signs": "agree"}, "in_rev-vdW-DF2": {"bonded": "C to 3 Ir (×2)", "bonded_on_the_clean_face": "C to 3 Ir (×2)", "bonds_to_the_slab_Å": {"C1–Ir(s)": [2.0, 2.01, 2.1], "C8–Ir(s)": [2.0, 2.01, 2.12]}, "own_bonds_Å": {"C1–C2": 1.41, "C2–H3": 1.09, "C2–C4": 1.4, "C4–H5": 1.09, "C4–C6": 1.4, "C6–H7": 1.09, "C6–C8": 1.41}, "bader_charge_e": -0.49, "bader_charges_e": {"C1": -0.36, "C2": 0.01, "H3": 0.07, "C4": 0.02, "H5": 0.05, "C6": 0.01, "H7": 0.07, "C8": -0.37}, "work_function_eV": {"the_layer_alone": 5.93, "with_it": 5.12}, "wavenumbers_cm-1": "71 170 211 324 349 397 457 518 528 622 693 826 843 922 1009 1142 1187 1220 1325 1430 1453 3060 3064 3095", "to_the_nearest_spectators_Å": ["H7–N(l) 4.08", "C2–N(l) 4.32", "C1–N(l) 4.61"], "structure_Å": "C1 0.00 0.00 1.29; C2 -0.43 -0.40 2.57; H3 -1.13 0.25 3.10; C4 -0.02 -1.60 3.18; H5 -0.43 -1.84 4.16; C6 0.81 -2.56 2.57; H7 1.02 -3.49 3.09; C8 1.37 -2.38 1.29; Ir(s) 1.37 -0.79 0.06; Ir(s) -0.03 1.53 0.00; Ir(s) -1.41 -0.79 -0.05; Ir(s) 2.69 -3.16 0.00; Ir(s) -0.06 -3.23 -0.03; N(l) 1.43 -7.05 1.15; N(l) -4.02 -2.32 1.15; N(l) -0.03 4.61 1.16"}, "run_times": ["a search for a fragment's layers with the learned potential PET-MAD (116 atoms): 1,474 s on 16 vCPUs (AMD EPYC).", "anneals by molecular dynamics, and relaxations with a learned potential, and not DFT (100 atoms): 90 s on one shared H100.", "relaxations with a learned potential, and not DFT, 2 runs (100 to 108 atoms): 1 to 2 s each on one shared H100.", "rev-vdW-DF2 relaxation of a slab in our DFT code, 7 runs (100 to 108 atoms): 60 to 350 s each on 16 vCPUs (AMD EPYC, Intel Xeon).", "rev-vdW-DF2 single point on a slab in our DFT code, with a search for lower electronic states, 3 runs (100 to 108 atoms): 98 to 1,229 s each on 16 vCPUs (AMD EPYC, Intel Xeon).", "a search for a fragment's poses with the learned potential PET-MAD (104 atoms): 432 s on 16 vCPUs (AMD EPYC).", "a search for a fragment's poses among spectators with the learned potential PET-MAD (108 atoms): 298 s on 16 vCPUs (Intel Xeon).", "r²SCAN+rVV10 single point on a slab in our DFT code, with a search for lower electronic states, 2 runs (100 to 108 atoms): 194 to 246 s each on 16 vCPUs (AMD EPYC).", "optB88-vdW single point on a slab in our DFT code, with a search for lower electronic states, 2 runs (100 to 108 atoms): 56 to 127 s each on 16 vCPUs (AMD EPYC, Intel Xeon).", "RPBE single point on a slab in our DFT code, with a search for lower electronic states, 2 runs (100 to 108 atoms): 61 to 200 s each on 16 vCPUs (AMD EPYC, Intel Xeon).", "rev-vdW-DF2 force constants of an adsorbate by finite differences in our DFT code, 2 runs (108 atoms): 494 to 498 s each on 16 vCPUs (AMD EPYC)."]}